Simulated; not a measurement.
{"reaction": "Si2H6 + NH3 → SiH2(SiH3)(NH2) + H2", "what": "Exchange of H in disilane with NH3, in the gas", "ligands": {"SiH3": "silyl", "NH2": "amido"}, "about": "Each species is calculated as one uncharged molecule in vacuum, in its lowest form found, whatever its form in a real solid, liquid or vapour. Molecules are chosen to fill series, and some have never been made.", "series": ["Exchange of H in SiH3Z with NH3, in the gas", "Exchange of H in SiH3(SiH3) with a co-reactant, in the gas"], "method": {"program": "The DFT code, in Gaussian basis sets, with all electrons and scalar relativity (X2C).", "structures": "Shapes, conformers and spins were searched with the learned potential OrbMol-v2. The lowest few of each spin were then relaxed in PBE0-D3(BJ), which also gave the harmonic vibrations. That used x2c-TZVPPall on C and H, and the energies' basis on other atoms.", "energies": "Single points on those structures, each with a search for lower electronic states, in x2c-TZVPPall (quadruple zeta from K on) with added diffuse functions, and with no counterpoise correction. Open shells are unrestricted, and so is a singlet where that lowers it. Each species has the spin that is lowest in ωB97M-V, which is the main method. ωB97M(2) is a double hybrid.", "CCSD(T)": "On restricted Hartree–Fock orbitals, in x2c-TZVPPall, plus MP2's change on going to x2c-QZVPPall with added diffuse functions. Hf to Hg instead have cc-pwCVTZ-PP and cc-pwCVQZ-PP, with core potentials. The valence is correlated, with any shells just under it, and the rest is frozen. It isn't extrapolated to a complete basis.", "thermal_terms": "An ideal gas at 1 bar, of rigid rotors with PBE0-D3(BJ)'s unscaled harmonic vibrations. The entropy of modes under about 100 cm⁻¹ is damped by Grimme's formula. Only one conformer counts, so entropies and free energies of floppy molecules are rough. All the methods share these terms, and the spin–orbit shift.", "charges_and_bond_orders": "Intrinsic charges and spin populations come from the DFT code's own form of intrinsic atomic orbitals, and bond orders are Wiberg–Mayer indices in similar orbitals.", "spin_orbit_coupling": "Only degenerate radicals' first-order lowering is counted, from their PBE0 orbitals, or for a free atom from the DFT code's built-in PBE atom."}, "check_against_measurements": "On 30 measured exchange enthalpies (nearly all the mean, per ligand, of replacing all of a centre's halides, methyls or hydrides with HF or water), ωB97M-V is off by a mean of 5 kJ/mol (11%), and passes the marks that were set beforehand. Its changes between like molecules are 19% off, and 58 of the 58 clear ones have the right sign. The other methods' mean errors are PBE0-D3(BJ) 15% on 32, r²SCAN-D4 10% on 32, ωB97M(2) 9.7%, CCSD(T) 7.6%. Cases that the two ωB97M functionals were probably fitted to don't count for those.", "check_of_the_search": "Of 139 random reactions that were searched again, with 2.5 times the effort and other random starts, 0 of 263 species and 2 of 32 saddles came out over 4 kJ/mol lower. The largest fall in a barrier was 41 kJ/mol (13%). The reaction enthalpies moved by a mean of 0.1 kJ/mol (0.04%). That leaves out 1 whose repeat hadn't ended.", "products_less_reactants": {"enthalpy_at_298_K_kJ_per_mol": {"ωB97M-V": -26.2, "PBE0-D3(BJ)": -21.6, "r²SCAN-D4": -27.3, "ωB97M(2)": -25.2, "CCSD(T)": -26.3}, "agreement": "The 5 values agree on its sign. They span 6 kJ/mol, or 22% of ωB97M-V's.", "its_parts_kJ_per_mol": {"ωB97M-V electronic energy": -13.8, "spin–orbit shift": 0.0, "PBE0-D3(BJ) zero-point energy": -15.1, "heating to 298 K": 2.7}, "PBE0-D3(BJ)_entropy_at_298_K_J_per_mol_K": -5, "ωB97M-V_Gibbs_energy_at_1_bar_kJ_per_mol": {"298 K": -25, "500 K": -24, "700 K": -25}, "D3(BJ)_dispersion's_part_of_PBE0's_value_kJ_per_mol": -3.6}, "barrier": {"path": "One step, in the reactant's spin, in which one molecule of the co-reactant binds to the centre, and passes a hydrogen to the leaving ligand's donor atom. No other mechanism was searched, and one may be faster. Any complex of the two reactants isn't calculated here. Where a Lewis acid meets a base such as NH3 or H2O, the barrier from their complex can be higher by 100 kJ/mol or more.", "search": "It's the lowest found in 16 tries with the learned potential OrbMol-v2, refined in PBE0-D3(BJ). It was followed downhill to both sides in PBE0-D3(BJ) too.", "check_against_measurements": "This kind of step is unchecked, as the check had no such case. A check on 9 measured activation energies (of β-hydride elimination from alkyls of B, Al and Ga, and of the decay of SiH4, Si2H6 and GeH4) missed its marks, as only 5 gave a saddle in PBE0. With ωB97M-V added for such saddles, 9 of the same cases give one, and ωB97M-V is off by a mean of 10 kJ/mol (6.3%), and most on Si2H6, whose saddle lies under its products. Its changes between like molecules are 83% off, and too few are clear for a verdict.", "from_the_separate_reactants_to_the_saddle_without_tunnelling": {"enthalpy_at_298_K_kJ_per_mol": {"ωB97M-V": 160.5, "PBE0-D3(BJ)": 145.7, "r²SCAN-D4": 146.3, "ωB97M(2)": 167.9, "CCSD(T)": 170.7}, "agreement": "The 5 values agree on its sign. They span 25 kJ/mol, or 16% of ωB97M-V's.", "its_parts_kJ_per_mol": {"ωB97M-V electronic energy": 170.1, "spin–orbit shift": 0.0, "PBE0-D3(BJ) zero-point energy": -3.8, "heating to 298 K": -5.7}, "PBE0-D3(BJ)_entropy_at_298_K_J_per_mol_K": -134, "ωB97M-V_Gibbs_energy_at_1_bar_kJ_per_mol": {"298 K": 201, "500 K": 228, "700 K": 255}, "D3(BJ)_dispersion's_part_of_PBE0's_value_kJ_per_mol": -9.4}, "saddle_in_PBE0-D3(BJ)": {"imaginary_wavenumber_cm⁻¹": 1222, "breaking": [{"bond": "N–H", "length_Å": 1.173, "order": 0.54}, {"bond": "Si–H", "length_Å": 1.979, "order": 0.27}], "forming": [{"bond": "H–H", "length_Å": 1.205, "order": 0.28}, {"bond": "Si–N", "length_Å": 1.873, "order": 0.62}], "moving_hydrogen's_intrinsic_charge_e": 0.27, "centre's_intrinsic_charge_e": 0.55, "atoms_Å": "Si 0.000 0.000 0.000; H 0.428 -0.054 -1.451; H -1.428 -0.388 -0.040; H -0.153 -0.234 1.959; Si 0.596 2.038 0.920; H 0.906 3.118 -0.064; H 1.836 1.793 1.708; H -0.484 2.504 1.823; N 1.062 -1.437 0.562; H 0.610 -1.089 1.587; H 0.765 -2.353 0.248; H 2.063 -1.338 0.429"}}, "rates": {"method": "Transition-state theory for this one path, with no tunnelling or recrossing, for a free precursor molecule in 100 Pa of the co-reactant. It's capped where the step or its reverse would outrun the collisions of hard spheres 5 Å across. Where the two bind by over about 90 kJ/mol, most of the precursor can be held as their complex, and reacts more slowly than this. It's the forward rate alone, in the high-pressure limit, so a small molecule at a reactor's pressure can be far slower, and a surface far faster. The rates aren't checked against measurements, and an error of 10 kJ/mol changes one 8-fold at 300 °C. The methods share their entropies, whose error can be tenfold too, and isn't in the spread.", "200 °C": {"log10_of_the_rate_per_s": {"ωB97M-V": -14.8, "PBE0-D3(BJ)": -13.1, "r²SCAN-D4": -13.2, "ωB97M(2)": -15.6, "CCSD(T)": -15.9}, "spread_across_methods_in_powers_of_ten": 2.8, "in_ωB97M-V": {"set_by": "the saddle", "ΔH_kJ_per_mol": 161, "log10_of_the_prefactor_of_exp(−ΔH/RT)_per_s": 2.9}}, "300 °C": {"log10_of_the_rate_per_s": {"ωB97M-V": -11.6, "PBE0-D3(BJ)": -10.3, "r²SCAN-D4": -10.3, "ωB97M(2)": -12.3, "CCSD(T)": -12.5}, "spread_across_methods_in_powers_of_ten": 2.3, "in_ωB97M-V": {"set_by": "the saddle", "ΔH_kJ_per_mol": 161, "log10_of_the_prefactor_of_exp(−ΔH/RT)_per_s": 3.1}}, "400 °C": {"log10_of_the_rate_per_s": {"ωB97M-V": -9.4, "PBE0-D3(BJ)": -8.2, "r²SCAN-D4": -8.3, "ωB97M(2)": -9.9, "CCSD(T)": -10.2}, "spread_across_methods_in_powers_of_ten": 1.9, "in_ωB97M-V": {"set_by": "the saddle", "ΔH_kJ_per_mol": 162, "log10_of_the_prefactor_of_exp(−ΔH/RT)_per_s": 3.2}}}, "species": [{"species": "Si2H6", "name": "disilane", "formula": "H6Si2", "spin": "singlet", "starts_relaxed": {"by the learned potential": 16, "by DFT, until clearly higher": 4}, "in_PBE0-D3(BJ)": {"bonds_to_the_centre": [{"ligand": "H", "count": 3, "distances_Å": {"Si–H": 1.487}, "bond_order": 0.97, "relaxed_force_constant_N_per_m": 280, "ligand's_intrinsic_charge_e": -0.1}, {"ligand": "SiH3", "count": 1, "distances_Å": {"Si–Si": 2.338}, "bond_order": 1.01, "relaxed_force_constant_N_per_m": 170, "ligand's_intrinsic_charge_e": 0.0}], "angles_degrees": {"H–Si–H": [109], "H–Si–Si": [110]}, "centre's_charge_e": {"intrinsic": 0.3}, "dipole_moment_D": 0.0, "highest_filled_level_eV": -8.38, "orbital_gap_eV": 8.18, "zero_point_energy_kJ_per_mol": 127.6, "entropy_at_298_K_J_per_mol_K": 274, "strongest_harmonic_infrared_bands_[cm⁻¹,km/mol]": [[362, 36], [834, 469], [945, 149], [2204, 104], [2224, 351]], "atoms_Å": "Si 0.000 0.000 0.000; H 0.661 -0.787 -1.074; H -1.338 0.432 -0.483; H -0.184 -0.876 1.187; Si 1.300 1.860 0.560; H 1.485 2.737 -0.627; H 2.638 1.428 1.043; H 0.639 2.648 1.634"}}, {"species": "NH3", "name": "ammonia", "formula": "H3N", "smiles": "N", "spin": "singlet"}, {"species": "SiH2(SiH3)(NH2)", "name": "amino(silyl)silane", "formula": "H7NSi2", "spin": "singlet", "starts_relaxed": {"by the learned potential": 24, "by DFT, until clearly higher": 2}, "in_PBE0-D3(BJ)": {"bonds_to_the_centre": [{"ligand": "H", "count": 2, "distances_Å": {"Si–H": 1.497}, "bond_order": 0.89, "relaxed_force_constant_N_per_m": 263, "ligand's_intrinsic_charge_e": -0.16}, {"ligand": "SiH3", "count": 1, "distances_Å": {"Si–Si": 2.34}, "bond_order": 0.98, "relaxed_force_constant_N_per_m": 169, "ligand's_intrinsic_charge_e": -0.03}, {"ligand": "NH2", "count": 1, "distances_Å": {"Si–N": 1.725}, "bond_order": 0.92, "relaxed_force_constant_N_per_m": 374, "ligand's_intrinsic_charge_e": -0.35}], "angles_degrees": {"H–Si–H": [106], "H–Si–N": [107, 115], "H–Si–Si": [108, 111], "N–Si–Si": [108]}, "centre's_charge_e": {"intrinsic": 0.67}, "dipole_moment_D": 1.35, "highest_filled_level_eV": -7.37, "orbital_gap_eV": 6.86, "zero_point_energy_kJ_per_mol": 176.7, "entropy_at_298_K_J_per_mol_K": 331, "strongest_harmonic_infrared_bands_[cm⁻¹,km/mol]": [[388, 166], [837, 252], [868, 145], [2147, 142], [2214, 238]], "atoms_Å": "Si 0.000 0.000 0.000; H -0.869 -0.982 -0.722; H 0.373 1.042 -0.993; Si -1.243 0.923 1.755; H -0.557 2.104 2.342; H -1.425 -0.090 2.832; H -2.589 1.337 1.278; N 1.464 -0.642 0.648; H 1.431 -1.252 1.448; H 2.210 -0.913 0.028"}}, {"species": "H2", "name": "hydrogen", "formula": "H2", "smiles": "[H][H]", "spin": "singlet"}], "run_times": ["search over shapes, conformers and spins, with the learned potential OrbMol-v2, 4 runs (2 to 10 atoms): 10 to 19 s each on 4 vCPUs (AMD EPYC).", "PBE0-D3(BJ) relaxations and vibrations, in the DFT code, 4 runs (2 to 10 atoms): 3 to 30 s each on 4 vCPUs (AMD EPYC).", "single points in four functionals, with PBE0's charges and bond orders, in the DFT code, 5 runs (2 to 12 atoms): 10 to 35 s each on 4 vCPUs (AMD EPYC).", "CCSD(T) in a triple-zeta basis, and MP2 in a quadruple-zeta one, in the DFT code, 3 runs (8 to 12 atoms): 8 to 17 s each on 8 vCPUs (AMD EPYC).", "CCSD(T) in a triple-zeta basis, and MP2 in a quadruple-zeta one, in the DFT code, 2 runs (2 to 4 atoms): 3 s each on 4 vCPUs (AMD EPYC).", "search for the saddle point, with the learned potential OrbMol-v2 (12 atoms): 109 s on 4 vCPUs (AMD EPYC).", "PBE0-D3(BJ) saddle search and vibrations, in the DFT code (12 atoms): 72 s on 4 vCPUs (AMD EPYC)."]}